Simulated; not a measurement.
{"material": "amorphous SiO₂/largely crystalline HfO₂ with an oxide layer of 75% Zr and 25% Pm", "family": "dipole layers between amorphous silica and largely crystalline hafnia", "design": {"dopant": "Zr", "codopant": "Pm", "share": 25}, "added_cations_1e14_per_cm2": {"Pm": 1.81, "Zr": 5.44}, "method": "Learned potentials made this structure. NEP89 quenched the two films, and PET-MAD relaxed them, and then, with every mass set to 25 u, melted the middle of the stack at 5000 K, held it at 3200 K for 4.5 ps, cooled it to 1400 K in 9 ps and then to 100 K, and relaxed it. r²SCAN in our DFT code at 500 eV (PAW, Γ point, dipole correction) then relaxed it for up to 12 steps, towards 0.12 eV/Å. Atoms tagged 0 stayed where the potentials put them, and those tagged 2 moved as one body. The undoped stacks' and crystalline oxides' values were calculated beforehand in our DFT code, with the same PAW files. A threshold shift is the vacuum step of a blank, which is the same stack with a layer of HfO₂, less this stack's. The learned potential is poor for open 4f shells, so it melted La in place of Pm, and only the DFT relaxation tells the two apart. There Pm is trivalent, with its 4f electrons held in the core, so their levels are left out of the gap.", "check_against_measurements": "This method missed its check: for six elements, differences between mean shifts were 0.32 V off, where 0.25 was allowed and predicting no change gives 0.44. That supports a large change's direction, and not its size. The other quantities are unchecked. No measured shift was compared for Pm. No measured shift was compared for Zr.", "limits": "There is no silicon channel, gate metal or fixed charge, and the layer was put at the interface by hand. The potentials have no explicit long-range electrostatics. PET-MAD's energies favour large dipoles more than r²SCAN's do, so it probably exaggerates differences between layers. The slab's free faces can set its gap. The melt's height is fixed by an assumed volume for each oxide, which the added thickness mostly repeats.", "note": "This is one small glass. Its step scatters from glass to glass by 0.6 to 1.2 V, depending on the layer, so only the mean of many is a prediction. A state's shares are as our DFT code divides it among the atoms, and another division would give other shares.", "caution": "Some of these results are doubtful; see the notes after them.", "zero_of_the_shifts": "The blank only adds HfO₂ to HfO₂, which should shift nothing, yet its vacuum step lies 0.26 ± 0.05 V from that of the stack with no layer, for an unknown cause. So the zero of these shifts is unsure by about that much, and those from the blank were mostly more negative than the measured ones. This layer's mean shift is negative from the blank and positive from the stack with no layer, so the calculation doesn't show which way it moves a threshold.", "threshold_shift_of_all_cells_V": {"mean": -0.224, "standard_error": 0.069, "cells": 126, "mean_from_the_stack_with_no_layer": 0.037}, "r2SCAN": {"vacuum_step_hafnia_less_silica_eV": -0.89, "slab_gap_eV": 4.323, "highest_filled_state_shares": {"O": 0.95, "Si": 0.0, "Hf": 0.05, "Zr": 0.0, "Pm": 0.0}, "lowest_empty_state_shares": {"O": 0.43, "Si": 0.02, "Hf": 0.11, "Zr": 0.25, "Pm": 0.2}, "threshold_shift_V": -1.038, "largest_force_left_eV_per_angstrom": 0.117, "dopants": {"Pm": {"effective_coordination_number": 5.78, "oxygen_bond_angstrom": 2.415, "share_of_its_oxygens_on_Si": 0.46, "share_of_its_oxygens_on_Hf": 0.46}, "Zr": {"effective_coordination_number": 5.31, "oxygen_bond_angstrom": 2.083, "share_of_its_oxygens_on_Si": 0.33, "share_of_its_oxygens_on_Hf": 0.59}}, "Si_O_Si_bridges": 40, "oxygens_on_one_Si": 16, "O_O_bonds": 0}, "structure_from_the_learned_potentials": {"cell_angstrom": [10.5, 10.5, 29.0], "elements": "O O O O Si O O Si Si Si O O Si O O O O Si Si O O O O O Si Si O Si O O O O O Si Si Si O Si Si Si Si O O O O O O Si O O O O O O O O O O Si Si Si O O Si O O Si O O O Si O O O O O Hf O O Hf O O O O Hf O O O O O O O Hf O Hf O Hf O O Hf O O Hf Hf Hf Hf O Hf Hf O O Hf O O Hf O O O O O O Hf Hf O Hf O O O O O Hf Hf Hf O O Hf O Hf O O Hf O O O Zr Pm Zr O O Zr O O O O O O O O Zr O O Zr O Pm Zr O O", "tags": "10110100000110001001000101100101011111111000110110010101111011101001000121111222212212211111221112221112111221121212212121112112121222221221122211111111111111111111111", "positions_angstrom": [[2.196, 5.684, 10.309], [8.428, 9.501, 7.293], [1.347, 2.468, 9.404], [3.715, 6.244, 12.377], [6.46, 1.243, 5.816], [6.207, 0.869, 19.429], [7.334, 5.438, 5.533], [0.918, 10.482, 6.33], [5.293, 10.36, 8.061], [8.407, 6.592, 5.992], [3.147, 2.494, 5.899], [8.504, 5.561, 12.57], [9.985, 0.407, 11.367], [2.041, 4.934, 5.87], [6.105, 4.55, 7.783], [6.341, 0.931, 7.409], [5.249, 0.003, 9.697], [0.314, 2.493, 8.143], [7.405, 8.448, 7.988], [2.208, 10.471, 9.577], [0.814, 1.424, 7.053], [8.409, 8.034, 5.161], [5.873, 8.886, 7.6], [4.773, 5.116, 10.084], [0.693, 5.272, 6.737], [5.608, 1.514, 10.396], [4.034, 0.427, 13.918], [3.574, 0.929, 5.944], [9.287, 2.164, 8.536], [3.287, 1.686, 11.327], [3.861, 0.274, 7.42], [0.854, 9.623, 18.01], [2.281, 0.068, 5.432], [0.983, 9.483, 9.163], [3.685, 6.126, 10.753], [9.413, 4.97, 11.267], [7.372, 7.485, 14.069], [0.992, 6.454, 9.562], [8.494, 2.499, 9.922], [2.128, 9.631, 16.914], [2.049, 1.37, 10.373], [7.872, 6.982, 7.484], [10.147, 10.115, 5.382], [5.003, 0.852, 5.146], [7.07, 1.827, 9.821], [1.221, 8.037, 9.797], [0.218, 3.897, 7.402], [5.39, 0.056, 13.114], [1.008, 1.061, 11.646], [9.927, 5.966, 5.966], [1.153, 6.205, 7.965], [9.45, 10.191, 12.664], [7.592, 0.254, 5.156], [0.048, 4.172, 12.042], [3.555, 4.084, 7.91], [9.17, 1.76, 11.16], [4.088, 7.566, 10.099], [6.008, 5.942, 17.862], [7.059, 6.249, 13.058], [6.264, 4.364, 6.151], [7.29, 8.865, 14.941], [10.181, 10.1, 9.955], [10.069, 6.069, 10.244], [4.898, 4.13, 8.824], [4.839, 2.654, 9.536], [6.743, 2.852, 5.702], [3.355, 4.049, 6.284], [8.444, 4.075, 10.296], [0.94, 9.397, 7.534], [4.732, 4.597, 5.596], [8.635, 9.6, 5.683], [7.409, 8.545, 9.584], [4.662, 9.637, 22.038], [1.825, 8.389, 15.911], [3.375, 9.142, 17.886], [8.791, 2.66, 18.356], [5.043, 7.67, 17.413], [7.43, 0.891, 23.798], [2.132, 9.635, 21.832], [0.89, 2.637, 23.42], [7.43, 7.893, 23.81], [6.013, 4.335, 19.865], [7.43, 4.386, 23.804], [4.987, 4.391, 23.847], [7.198, 9.72, 19.756], [4.987, 7.885, 23.849], [4.666, 2.639, 22.033], [6.108, 8.132, 19.164], [8.617, 0.945, 20.219], [8.554, 4.488, 20.077], [3.353, 4.41, 20.131], [3.379, 3.274, 13.648], [6.135, 2.638, 23.427], [9.909, 9.637, 22.041], [2.086, 2.564, 19.73], [6.592, 10.142, 14.114], [7.17, 2.62, 19.646], [4.988, 0.89, 23.849], [7.381, 6.146, 21.849], [6.134, 9.637, 23.43], [0.792, 7.961, 20.066], [0.816, 6.534, 17.968], [2.454, 1.495, 13.277], [0.885, 6.138, 23.423], [9.957, 4.506, 18.194], [2.253, 9.636, 19.792], [0.806, 2.442, 18.027], [3.547, 7.887, 22.318], [6.13, 6.138, 23.43], [0.871, 4.46, 19.638], [1.371, 10.27, 13.899], [8.794, 7.889, 22.331], [0.935, 4.455, 16.512], [7.38, 9.639, 21.845], [7.253, 6.092, 19.608], [4.664, 6.14, 22.03], [10.242, 4.391, 23.851], [8.873, 4.232, 16.293], [2.184, 7.891, 23.796], [3.317, 0.85, 20.21], [9.91, 6.141, 22.037], [9.898, 7.942, 18.691], [9.92, 0.864, 18.578], [0.87, 0.812, 19.956], [3.55, 4.389, 22.315], [3.302, 7.89, 20.253], [3.519, 4.374, 16.125], [2.137, 2.64, 21.832], [4.076, 6.997, 15.589], [2.184, 4.384, 23.789], [2.089, 6.216, 19.739], [3.552, 0.888, 22.315], [8.798, 4.39, 22.33], [10.243, 0.889, 23.849], [9.913, 2.641, 22.037], [0.889, 9.635, 23.422], [8.802, 6.245, 18.242], [8.8, 0.889, 22.327], [2.183, 0.886, 23.786], [6.361, 8.6, 16.255], [2.118, 2.714, 16.479], [2.134, 6.144, 21.836], [10.241, 7.886, 23.854], [7.386, 2.643, 21.843], [9.914, 0.416, 14.556], [2.781, 8.343, 13.777], [8.021, 2.524, 16.334], [8.748, 9.624, 18.408], [8.797, 9.362, 15.228], [4.008, 5.05, 14.107], [9.466, 1.05, 16.555], [6.472, 6.869, 11.696], [6.031, 5.208, 13.76], [1.076, 2.295, 14.636], [8.502, 7.812, 20.226], [5.81, 1.169, 11.981], [2.309, 0.637, 16.404], [4.928, 9.193, 12.352], [5.761, 8.354, 10.707], [6.316, 3.015, 17.592], [1.947, 6.006, 14.381], [2.19, 6.174, 16.388], [3.356, 2.738, 18.131], [10.244, 4.248, 14.254], [4.714, 4.314, 18.282], [8.745, 2.165, 14.423], [3.44, 6.158, 18.131]]}, "structure_after_r2SCAN": {"cell_angstrom": [10.5, 10.5, 29.0], "elements": "O O O O Si O O Si Si Si O O Si O O O O Si Si O O O O O Si Si O Si O O O O O Si Si Si O Si Si Si Si O O O O O O Si O O O O O O O O O O Si Si Si O O Si O O Si O O O Si O O O O O Hf O O Hf O O O O Hf O O O O O O O Hf O Hf O Hf O O Hf O O Hf Hf Hf Hf O Hf Hf O O Hf O O Hf O O O O O O Hf Hf O Hf O O O O O Hf Hf Hf O O Hf O Hf O O Hf O O O Zr Pm Zr O O Zr O O O O O O O O Zr O O Zr O Pm Zr O O", "tags": "10110100000110001001000101100101011111111000110110010101111011101001000121111222212212211111221112221112111221121212212121112112121222221221122211111111111111111111111", "positions_angstrom": [[2.32, 5.752, 10.298], [8.428, 9.501, 7.293], [1.402, 2.47, 9.369], [3.958, 6.347, 12.319], [6.46, 1.243, 5.816], [6.789, 0.953, 19.345], [7.334, 5.438, 5.533], [0.918, 10.482, 6.33], [5.293, 10.36, 8.061], [8.407, 6.592, 5.992], [3.147, 2.494, 5.899], [8.806, 5.542, 12.627], [10.129, 0.453, 11.361], [2.041, 4.934, 5.87], [6.105, 4.55, 7.783], [6.341, 0.931, 7.409], [5.305, 0.011, 9.694], [0.314, 2.493, 8.143], [7.405, 8.448, 7.988], [2.283, 10.477, 9.554], [0.814, 1.424, 7.053], [8.409, 8.034, 5.161], [5.873, 8.886, 7.6], [4.849, 5.097, 10.097], [0.693, 5.272, 6.737], [5.607, 1.528, 10.39], [4.359, 0.444, 13.956], [3.574, 0.929, 5.944], [9.287, 2.164, 8.536], [3.47, 1.598, 11.239], [3.861, 0.274, 7.42], [1.389, 9.717, 17.911], [2.281, 0.068, 5.432], [1.049, 9.501, 9.151], [3.815, 6.182, 10.712], [9.626, 4.924, 11.298], [7.694, 7.545, 13.981], [1.082, 6.478, 9.558], [8.527, 2.508, 9.944], [2.624, 9.699, 16.786], [2.151, 1.389, 10.328], [7.872, 6.982, 7.484], [10.147, 10.115, 5.382], [5.003, 0.852, 5.146], [7.062, 1.945, 9.829], [1.308, 8.058, 9.776], [0.218, 3.897, 7.402], [5.672, 0.049, 13.117], [1.134, 1.159, 11.623], [9.927, 5.966, 5.966], [1.153, 6.205, 7.965], [9.699, 10.2, 12.672], [7.592, 0.254, 5.156], [0.302, 4.124, 12.003], [3.555, 4.084, 7.91], [9.194, 1.718, 11.159], [4.268, 7.589, 10.029], [6.525, 6.024, 17.762], [7.373, 6.28, 13.019], [6.264, 4.364, 6.151], [7.682, 8.924, 14.848], [10.278, 10.143, 9.952], [10.201, 6.069, 10.282], [4.898, 4.13, 8.824], [4.83, 2.641, 9.483], [6.743, 2.852, 5.702], [3.355, 4.049, 6.284], [8.599, 4.073, 10.353], [0.94, 9.397, 7.534], [4.732, 4.597, 5.596], [8.635, 9.6, 5.683], [7.504, 8.606, 9.572], [5.28, 9.722, 21.907], [2.25, 8.437, 15.836], [3.888, 9.217, 17.738], [9.34, 2.742, 18.246], [5.524, 7.742, 17.347], [8.049, 0.975, 23.667], [2.751, 9.72, 21.701], [1.509, 2.722, 23.289], [8.049, 7.978, 23.678], [6.609, 4.42, 19.765], [8.048, 4.471, 23.673], [5.605, 4.476, 23.715], [7.774, 9.795, 19.638], [5.605, 7.97, 23.718], [5.284, 2.724, 21.902], [6.673, 8.212, 19.048], [9.206, 1.025, 20.096], [9.16, 4.586, 19.941], [3.959, 4.488, 20.0], [3.668, 3.238, 13.652], [6.754, 2.723, 23.296], [10.527, 9.721, 21.91], [2.654, 2.631, 19.588], [6.956, 10.177, 14.016], [7.745, 2.694, 19.556], [5.607, 0.974, 23.718], [8.0, 6.231, 21.718], [6.752, 9.722, 23.299], [1.374, 8.037, 19.941], [1.334, 6.573, 17.877], [2.756, 1.429, 13.234], [1.504, 6.223, 23.292], [10.492, 4.589, 18.092], [2.836, 9.726, 19.668], [1.358, 2.483, 17.883], [4.166, 7.972, 22.186], [6.748, 6.223, 23.299], [1.468, 4.511, 19.489], [1.734, 10.222, 13.778], [9.413, 7.974, 22.2], [1.46, 4.495, 16.375], [7.998, 9.724, 21.714], [7.81, 6.186, 19.482], [5.283, 6.224, 21.899], [10.861, 4.476, 23.72], [9.401, 4.31, 16.189], [2.802, 7.976, 23.665], [3.909, 0.927, 20.066], [10.529, 6.226, 21.906], [10.455, 8.02, 18.584], [10.479, 0.941, 18.457], [1.447, 0.895, 19.839], [4.169, 4.474, 22.184], [3.901, 7.971, 20.107], [4.026, 4.472, 16.0], [2.755, 2.725, 21.701], [4.486, 7.118, 15.463], [2.802, 4.469, 23.658], [2.651, 6.299, 19.623], [4.171, 0.973, 22.184], [9.417, 4.474, 22.198], [10.862, 0.974, 23.718], [10.531, 2.726, 21.906], [1.507, 9.72, 23.291], [9.335, 6.337, 18.109], [9.419, 0.974, 22.196], [2.802, 0.97, 23.655], [6.784, 8.692, 16.178], [2.655, 2.784, 16.334], [2.753, 6.229, 21.705], [10.86, 7.971, 23.722], [8.004, 2.728, 21.712], [10.305, 0.455, 14.489], [3.196, 8.299, 13.747], [8.505, 2.609, 16.261], [9.307, 9.694, 18.294], [9.186, 9.395, 15.16], [4.339, 5.038, 14.002], [9.914, 1.095, 16.46], [6.772, 6.845, 11.631], [6.333, 5.245, 13.703], [1.403, 2.26, 14.572], [9.08, 7.895, 20.106], [5.958, 1.153, 11.952], [2.81, 0.697, 16.258], [5.163, 9.151, 12.425], [5.93, 8.328, 10.738], [6.843, 3.093, 17.51], [2.331, 6.039, 14.31], [2.668, 6.246, 16.297], [3.892, 2.83, 17.974], [10.704, 4.208, 14.218], [5.273, 4.393, 18.202], [9.161, 2.24, 14.35], [3.962, 6.231, 18.006]]}, "notes_on_the_results": {"known_limit": "Where our DFT code holds a lanthanide's 4f shell in the core, it uses pslibrary's PAW files with an added f projector. That projector was set by agreement with VASP, so a repeat in VASP isn't wholly independent. "}, "run_times": ["melt and quench of 2 cells with the learned potential PET-MAD, 64 runs (167 atoms): 2,367 to 5,759 s each on 4 vCPUs (AMD EPYC, Intel Xeon).", "r²SCAN relaxation in our DFT code, 127 runs (167 atoms): 127 to 958 s each on 16 vCPUs (AMD EPYC, Intel Xeon).", "HSE06 single point in our DFT code, 4 runs (167 atoms): 510 to 1,216 s each on 16 vCPUs (AMD EPYC, Intel Xeon)."]}